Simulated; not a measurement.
{"formula": "YPd5Au2", "space_group": "I4/mmm", "property": "orbital make-up of the electronic states", "method": {"name": "r²SCAN, with Löwdin's projections of the states", "program": "our DFT code", "known_error": "In our tests on 61 crystals, our DFT code and VASP agreed within 0.05 eV on a centre and 1 point on a share nine times in ten, but another choice of orbitals often changes a share by 10 to 60% of itself, and typically moves a centre by 0.1 eV, or by 0.3 for an early metal's d and 0.7 for a metal's p."}, "notes": ["Our DFT code projects the states on free atoms' orbitals, made orthogonal by Löwdin's method, and our own script averages over energy, so counts and shares are approximate.", "A shell's centre is the mean energy of the middle 80% of its filled states, over all its element's atoms, and its marks are the means around their 10% and 90% points. Its count includes its share of the bonds, so a formally empty shell has one too.", "Energies are from the Fermi level, and states are counted down to −12 eV, or −17 for Y 4d. A shell may have gaps between its marks, so its centre is a mean and needn't be a level. Weight in a distant band can pull a mark far out, and the centre too.", "Densities of states are of both spins, and are converged to about 5%, except beside narrow peaks and in dips. Those at the Fermi level are averaged over about 0.1 eV, so beside a steep edge they take in its tail.", "The rest of the states lies in shells that aren't named, such as most elements' outer s, or in no orbital, as between the atoms. Most metals' empty p shells aren't projected on, so their neighbours' counts and shares take in part of that weight.", "The d shell of Y is wide enough to take in part of the neighbours' states, so its weight in the filled states and at the Fermi level can be too high.", "These states are calculated without spin–orbit coupling, which would split Au 5d."], "caution": "The crystal's structure or ground state is in some doubt; see the notes after the results.", "structure": {"cell": {"a": 4.101, "c": 15.896}, "sites": [["Y", "2a", 0, 0, 0], ["Pd", "2b", 0, 0, 0.5], ["Pd", "8g", 0, 0.5, 0.1269], ["Au", "4e", 0, 0, 0.2517]], "relaxed_in": "r²SCAN", "starting_structure": "a calculated one from the Alexandria database"}, "values": {"filled_shells": {"Y 4d": {"electrons_per_atom": 1.9, "centre_eV": -2.74, "lower_mark_eV": -4.4, "upper_mark_eV": -0.9}, "Pd 4d": {"electrons_per_atom": 9.4, "centre_eV": -2.31, "lower_mark_eV": -4.2, "upper_mark_eV": -0.7}, "Au 5d": {"electrons_per_atom": 9.7, "centre_eV": -3.99, "lower_mark_eV": -5.5, "upper_mark_eV": -1.5}}, "states_at_the_fermi_level_per_eV_per_atom": 0.35, "mean_states_per_eV_per_atom_in_ranges_from_the_fermi_level": {"−1.5 to 0 eV": 1.4, "−0.3 to 0 eV": 0.72, "0 to 0.3 eV": 0.24, "0 to 1.5 eV": 0.3}, "shares_at_the_fermi_level_percent": {"Pd 4d": 51, "Au 5d": 9, "Y 4d": 9, "the rest": 31}, "states_at_the_fermi_level_per_eV_per_atom_of_its_element": {"Y 4d": 0.24, "Pd 4d": 0.29, "Au 5d": 0.13}}, "ground_state": {"method": "r²SCAN", "program": "our DFT code", "energy_above_hull_meV_per_atom": 17, "magnetic_order": "none"}, "notes_on_the_results": {"notes": ["Within 1.5 eV of the Fermi level the density of states, per eV and atom and averaged over about 0.1 eV, is highest (2.30) at the lower end of that range. Within 1.5 eV of the Fermi level it is lowest (0.14) at +0.50 eV.", "The remaining notes are on the crystal's structure and ground state.", "Another structure of this formula, one from Alexandria in space group Pbam, lies 10 meV per atom below the crystal."]}, "run_times": {"this_property": ["Our DFT code, r²SCAN single point with density of states (8 atoms, 9×9×9 k-mesh, 17×17×17 k-mesh for the density of states): 22 s on 16 vCPUs (AMD EPYC)."]}}